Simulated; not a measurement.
{"formula": "C2H6Cd", "space_group": "P2_1/c", "property": "band gap", "method": {"name": "HSE06, without phonons or spin–orbit coupling, but for the values that name the coupling", "program": "dft", "known_error": "In our tests on crystals of molecules or rare-gas atoms, HSE06's gap was 2 to 4.6 eV narrower than our G₀W₀'s and 3.8 narrower than one measured band gap, though 0.3 above one edge of absorption."}, "notes": ["HSE06's band edges were sought on its k-mesh, at points where the ground state's bands lie at or near their edges, and where its own levels pointed to a narrower gap. So a place that symmetry doesn't fix is usually taken from those bands, and is only rough.", "Coordinates of k are in the reciprocal axes of the conventional cell."], "caution": "The crystal's structure or ground state is in some doubt; see the notes after the results.", "values": {"band_gap_eV": 4.77, "gap_type": "indirect, but nearly direct", "valence_top_at": "near k = (0.44, 0.17, −0.18)", "conduction_bottom_at": "near k = (0.33, 0, −0.04)", "least_direct_gap_eV": 4.79, "least_direct_gap_at": "near k = (0.33, 0, −0.04)", "band_gap_with_spin_orbit_eV": 4.77}, "structure": {"cell": {"a": 6.894, "b": 7.399, "c": 7.932, "beta": 117.95}, "sites": [["Cd", "4e", 0.2448, 0.0932, 0.0145], ["C", "4e", 0.0483, 0.1945, 0.3338], ["C", "4e", 0.447, 0.6159, 0.6985], ["H", "4e", 0.0434, 0.7435, 0.3127], ["H", "4e", 0.0674, 0.6425, 0.12], ["H", "4e", 0.1567, 0.0841, 0.3396], ["H", "4e", 0.3931, 0.646, 0.8051], ["H", "4e", 0.3822, 0.0704, 0.7269], ["H", "4e", 0.4363, 0.74, 0.6198]], "relaxed_in": "r²SCAN+rVV10", "starting_structure": "a measured one from the Crystallography Open Database"}, "ground_state": {"method": "r²SCAN+rVV10", "program": "dft", "energy_above_hull_meV_per_atom": 193, "band_gap_eV": 4.01, "magnetic_order": "none"}, "notes_on_the_results": {"notes": ["At their nearest, the two edges' k-points lie 0.19 Å⁻¹ apart.", "Spin–orbit coupling doesn't change the gap in r²SCAN on this structure, and so is taken not to change HSE06's.", "The remaining notes are on the crystal's structure and ground state.", "Its volume ends 11% smaller and its cell's a ends 8% shorter than in the measured structure from which it began. The calculation leaves out thermal and zero-point expansion."]}, "run_times": {"this_property": ["HSE06 single point with band energies (36 atoms, 20 k-points, bands at 7 k-points): 16 s on 16 vCPUs (AMD EPYC).", "r²SCAN single point (36 atoms, 36 k-points): 11 s on 4 vCPUs (AMD EPYC).", "r²SCAN single point (36 atoms, 120 k-points): 8 s on 16 vCPUs (AMD EPYC).", "r²SCAN single point with band energies, 3 runs (36 atoms, 36 k-points): from 4 s (bands at 11 k-points) to 10 s (bands at 75 k-points) on 16 vCPUs (AMD EPYC), summing to 23 s.", "r²SCAN+SOC single point with band energies (36 atoms, 36 k-points, with a search for the band edges over many further k-points): 30 s on 16 vCPUs (AMD EPYC).", "Together these used 21 vCPU-minutes.", "Of these, the runs added for a study of the band edges with spin–orbit coupling (methods run: r²SCAN, r²SCAN+SOC) used 17 vCPU-minutes.", "A calculation may also rest on runs that weren't added for it."]}}